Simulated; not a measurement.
{"formula": "NiIr5Ga6", "space_group": "P2/m", "property": "Bader charges", "method": {"name": "r²SCAN, with Bader's analysis of the density", "program": "our DFT code", "known_error": "In our tests on over 100 crystals, our DFT code's and VASP's mean charges of an element differed by 0.01 e in the median, and by about 0.3 e at most, in perchlorates, where our DFT code's match a calculation with all the electrons."}, "notes": ["Sites are numbered by element in the order of the structure's list, and are given only where an element's atoms differ by 0.05 e or more.", "A Bader charge is not an oxidation state: in a salt it's usually smaller, and in an alloy it also counts how the atoms share the space.", "Our own script averages the atoms' charges, and gives any maximum of the density on a bond between two like atoms of a non-metal or metalloid to those atoms.", "Electrons between the atoms, as in an electride, count as an atom's unless the density has a maximum there.", "The values leave out spin–orbit coupling."], "values": {"mean_charges_e": {"Ni": -0.1, "Ir": -0.95, "Ga": 0.8}, "charges_of_unlike_sites_e": {"Ir1": -1.03, "Ir2": -1.0, "Ir3": -0.84}, "mean_basin_volumes_Å3": {"Ni": 11.9, "Ir": 18.1, "Ga": 10.2}}, "structure": {"cell": {"a": 4.341, "b": 5.818, "c": 6.645, "beta": 102.77}, "sites": [["Ni", "1a", 0, 0, 0], ["Ir", "1b", 0, 0.5, 0], ["Ir", "2m", 0.3182, 0, 0.6702], ["Ir", "2n", 0.3235, 0.5, 0.6642], ["Ga", "2j", 0.5, 0.2453, 0], ["Ga", "4o", 0.1758, 0.2482, 0.3289]], "relaxed_in": "r²SCAN", "starting_structure": "a calculated one from the Alexandria database"}, "ground_state": {"method": "r²SCAN", "program": "our DFT code", "energy_above_hull_meV_per_atom": 30, "magnetic_order": "none"}, "run_times": {"this_property": ["Our DFT code, r²SCAN single point with Bader charges (12 atoms, 546 k-points): 22 s on 16 vCPUs (AMD EPYC)."]}}